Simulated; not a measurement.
{"material": "amorphous As₁₇Ge₁₁Si₁₀Se₆₂", "nominal_atomic_percent": {"As": 17.0, "Ge": 11.0, "Se": 62.0, "Si": 10.0}, "how_its_cells_were_made": "A learned potential (a NEP) cooled 6 melts of about 100 atoms (starting temperature 1200 K) at 0.7 K/ps, under 0.3 GPa, and another, PET-MAD, annealed them. VASP, in r²SCAN+rVV10 without spin, then relaxed each glass's atoms and volume at 0 K. The melts were cooled under a load, which was chosen to bring six trial glasses near their measured densities. So fast a quench leaves more disorder than a real glass has, and the composition may really crystallise or unmix.", "cell": "Number 3 of 6. One cell's values scatter about the glass's.", "atoms_in_the_cell": {"As": 16, "Ge": 11, "Se": 61, "Si": 10}, "structure": {"method": "A learned potential's quench, last relaxed in r²SCAN+rVV10 by our DFT code.", "cubic_cell_side_angstrom": 14.504, "positions_angstrom": {"As": [[9.24, 5.23, 0.07], [3.18, 11.93, 1.49], [0.59, 5.0, 3.75], [8.47, 11.34, 1.59], [7.77, 13.45, 9.76], [1.02, 14.22, 11.45], [6.33, 11.05, 12.37], [3.41, 2.53, 1.16], [6.95, 13.52, 12.84], [0.02, 3.09, 13.56], [9.56, 3.24, 7.18], [1.66, 5.04, 13.73], [2.37, 13.1, 3.63], [11.72, 12.75, 0.23], [1.57, 11.95, 7.84], [12.45, 8.81, 9.19]], "Ge": [[12.1, 2.77, 4.06], [11.73, 5.0, 12.32], [14.03, 7.35, 6.15], [11.0, 13.77, 3.55], [6.01, 0.41, 1.21], [10.09, 0.06, 7.12], [13.39, 11.98, 10.17], [4.49, 2.46, 3.48], [6.21, 7.37, 4.57], [1.04, 2.59, 3.92], [6.14, 4.33, 10.12]], "Se": [[6.8, 11.22, 10.02], [13.74, 4.14, 11.49], [10.54, 1.46, 2.78], [1.25, 8.82, 6.93], [7.48, 2.36, 10.04], [12.38, 10.78, 11.95], [13.24, 14.33, 10.57], [10.01, 5.12, 10.65], [13.81, 1.45, 5.04], [6.47, 2.05, 14.24], [8.3, 4.18, 2.02], [10.95, 4.26, 5.5], [5.33, 11.05, 2.12], [12.5, 11.04, 8.19], [9.08, 13.44, 11.77], [14.26, 9.93, 0.7], [11.12, 3.76, 14.23], [1.84, 14.37, 7.97], [8.07, 8.05, 12.47], [11.73, 7.36, 12.75], [4.29, 3.52, 8.91], [5.95, 9.49, 5.62], [11.05, 1.78, 8.43], [1.71, 1.9, 12.33], [4.63, 8.29, 10.67], [10.05, 7.1, 1.44], [12.99, 4.5, 2.68], [1.25, 1.61, 1.78], [9.35, 12.6, 8.19], [9.02, 12.44, 3.66], [8.02, 13.56, 0.55], [4.7, 5.73, 5.43], [2.98, 4.88, 1.27], [0.68, 13.18, 13.66], [5.77, 5.08, 12.34], [8.51, 1.4, 6.02], [3.91, 11.5, 8.53], [6.38, 7.41, 2.23], [3.95, 12.34, 5.22], [1.18, 8.76, 11.85], [3.34, 8.29, 14.5], [7.07, 6.31, 9.2], [13.81, 8.32, 3.98], [10.4, 10.73, 0.38], [0.01, 6.5, 0.23], [6.01, 3.98, 4.55], [2.93, 2.01, 5.21], [10.08, 8.94, 9.74], [0.51, 11.76, 4.47], [11.72, 13.45, 5.78], [1.16, 11.41, 10.15], [0.16, 5.08, 6.13], [8.45, 6.69, 5.01], [3.93, 11.41, 12.49], [5.53, 0.27, 7.38], [4.01, 13.92, 0.38], [6.07, 0.65, 3.53], [2.84, 8.98, 3.47], [4.46, 0.14, 10.7], [11.94, 7.51, 7.25], [12.76, 12.72, 2.39]], "Si": [[3.91, 13.76, 8.65], [4.5, 10.43, 4.15], [13.55, 11.58, 13.74], [1.07, 8.4, 14.08], [1.05, 9.57, 4.75], [9.95, 7.31, 11.32], [5.48, 1.6, 9.24], [8.36, 6.34, 2.75], [3.39, 9.18, 12.39], [6.42, 7.01, 11.29]]}}, "density": {"method": "The volume that VASP's r²SCAN+rVV10 gave after the learned potential's quench.", "known_error": "It was about 4% under the measured density in 32 chalcogenide glasses and films.", "g_per_cm3": 3.86}, "thermal_conductivity": {"method": "Calculated by the harmonic theory of Allen and Feldman, in r²SCAN+rVV10 without spin, by our plane-wave PAW DFT code. That relaxed the cell's atoms again at its volume, to 0.003 eV/Å, and found its force constants by perturbation theory, at 300 eV and Γ. They were interpolated to 4×4×4 wavevectors, with the long-ranged forces of the Born charges. A mode's diffusivity sums its couplings to the others by the heat flux, and we gave that sum's delta function a Gaussian's standard deviation of 0.44 meV, which is four spacings of the lower half of the modes. The modes have Bose–Einstein statistics, and the structure is frozen at every temperature. Anharmonicity, the long free paths of sound waves, any electrons' heat and a film's interfaces are left out.", "known_error": "It usually reads low, and it failed its check on changes. For about 35 chalcogenide glasses and films at room temperature, it gave a median of about 0.75 of the measured value, and 0.6 to 1.15 for eight in ten. Most bulk selenides read about 0.7, as did Ge₂Sb₂Te₅, the best-measured film, while one laboratory's films and two Te-rich glasses mostly read high. It followed the changes among bulk Ge–Ga–Se glasses, but among like tellurides it did worse than assuming none. Other temperatures are unchecked, and many such glasses soften or crystallise below 600 K.", "at_300_k_w_per_m_k": 0.14, "along_x_y_and_z_at_300_k_w_per_m_k": [0.14, 0.166, 0.113], "by_temperature_w_per_m_k": {"100 K": 0.124, "150 K": 0.133, "200 K": 0.137, "250 K": 0.139, "300 K": 0.14, "400 K": 0.141, "500 K": 0.142, "600 K": 0.142}}, "dielectric_response": {"method": "Perturbation theory in r²SCAN+rVV10 by our DFT code, on one shifted k-point, with the ions' part from the harmonic modes at Γ. One soft mode can dominate that part in a cell.", "known_error": "These weren't checked against measurements, and defect levels in a quenched cell's gap can inflate them. In 99 chalcogenide cells the electronic constant was a median 6% above that of a method in VASP, and the static one 9%.", "electronic_dielectric_constant": 5.87, "static_dielectric_constant": 8.06, "mean_born_charges_e": {"As": 1.35, "Ge": 2.33, "Se": -1.16, "Si": 2.32}}, "run_times": ["r²SCAN+rVV10 relaxation, perturbation theory with a field and Allen–Feldman sums in our DFT code (98 atoms): 1,215 s on 16 vCPUs (AMD EPYC)."]}